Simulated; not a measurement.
{"formula": "BiIrS", "space_group": "P2_13", "property": "point defect", "of": {"defect": "Bi vacancy"}, "method": {"name": "DD-RSH-CAM supercell at one k-point, with the atoms held where r²SCAN left them after a search in PBEsol, and corrected for its size", "program": "VASP 6.6.1, with our DFT code for the band gap and the permittivities, and pydefect 0.10.1 for the correction", "known_error": "This sort of defect wasn't checked systematically, but donors' levels deeper than 0.1 eV were 0.4 eV from measured ones on average, and anion vacancies' 0.2 eV."}, "notes": ["Each charge's spin was chosen in PBEsol, at a k-point that splits degenerate levels, so a higher one may be the true one.", "The remaining notes are on the crystal's structure and ground state.", "Without spin–orbit coupling, the gap in r²SCAN of a compound of Pb, Bi or Po can be far wider than the real one, as it is in PbTe and Bi₂Te₃.", "With spin–orbit coupling a gap in r²SCAN is usually too narrow, so it needn't be nearer the real one than the gap without."], "caution": "Some of these results are doubtful; see the notes after them.", "structure": {"cell": {"a": 6.185}, "sites": [["Bi", "4a", 0.3711, 0.3711, 0.3711], ["Ir", "4a", 0.0217, 0.0217, 0.0217], ["S", "4a", 0.6175, 0.6175, 0.6175]], "relaxed_in": "r²SCAN", "starting_structure": "a calculated one from the Materials Project"}, "values": {"host_band_gap_eV": 1.2}, "ground_state": {"method": "r²SCAN", "program": "our DFT code", "energy_above_hull_meV_per_atom": 0, "magnetic_order": "none"}, "notes_on_the_results": {"notes": ["Charges from +3 to −3 were calculated, in a supercell of 48 atoms whose images lie 10.7 Å apart. There, at one mean-value k-point, away from Γ, VASP relaxed 24 defect structures with PBEsol, and then, with r²SCAN, the best at each charge that the defect held. A relaxation stops, often at its first step in the second functional, once it is predicted to gain under 4 meV more in the first or 8 meV in the second, and that gain is counted. One that runs out of steps may have up to 50 meV left. The size correction (after Kumagai and Oba) uses a static permittivity of 26.", "VASP then ran DD-RSH-CAM on seven of the defect's structures and on the perfect cell, with the atoms held. Those are the states that were stable in r²SCAN or might become so, and the hybrid hasn't tested any other charge. The valence-band top is the perfect cell's highest level, moved by r²SCAN's step from its k-point to the true top, and the gap of 1.2 eV is DD-RSH-CAM's by our DFT code. These values leave out spin–orbit coupling, which narrows the ground state's gap by 0.18 eV. DD-RSH-CAM's share of exact exchange falls from 100% at short range to 5% at long range, which is the inverse of the crystal's electronic permittivity, and is half way between at 0.3 Å. Where a band edge is made of d levels whose shell isn't full, DD-RSH-CAM's gap can be far too wide: by 1 to 3 eV in the monoxides from MnO to NiO (Liu et al., 2020, J. Phys.: Condens. Matter 32, 015502). In our tests it is 0.7 eV too wide in TiO₂, whose shell is empty, and in LiCoO₂, whose cobalt has no moment, it is 6.5 eV where HSE06 gives 4.2.", "The study in r²SCAN has these doubts. A separate search, for the crystal's neutral vacancies, which our DFT code relaxed from a learned potential's guesses, found this defect lower, with a formation energy at the valence-band top of 3.12 eV at a charge of 0. So which charges are stable isn't settled, nor is any level or energy that this undercuts. The hybrid ran only on its structures, so a level beside a charge of +2, +1, 0, −1 and −2 isn't settled here either.", "A carrier is widely spread in the hybrid. In so small a cell its exchange with itself and the size correction then make its level too deep, so that isn't settled.", "A charge of +3 isn't counted, since its last carriers are probably the band's own, which only so small a cell holds near the defect.", "As the Fermi level rises through the gap, the defect's charge seems to go from +3 to +2, then +1, then 0, then −1, then −2. (+3/+2) isn't settled, and came out 0.02 eV above the valence-band top and 1.18 eV below the conduction-band bottom. (+2/+1) isn't settled, and came out 0.20 eV above the valence-band top and 1.00 eV below the conduction-band bottom. (+1/0) isn't settled, and came out 0.53 eV above the valence-band top and 0.67 eV below the conduction-band bottom. (0/−1) isn't settled, and came out 0.68 eV above the valence-band top and 0.52 eV below the conduction-band bottom. (−1/−2) isn't settled, and came out 0.83 eV above the valence-band top and 0.37 eV below the conduction-band bottom.", "Counting from the valence-band top, the study from r²SCAN's energies, in HSE06's gap of 1.4 eV, has (+2/+1) at 0.35 eV; (+1/0) at 0.68 eV; (0/−1) at 0.87 eV; (−1/−2) at 0.99 eV. That puts (+2/+1) 1.05 eV, (+1/0) 0.72 eV, (0/−1) 0.53 eV and (−1/−2) 0.42 eV below HSE06's conduction-band bottom. Not all of that study's levels are settled.", "At a charge of +1, its nearest S (at first 2.64 Å away) moves about 0.2 Å inwards, and its 3 nearest Ir (at first 2.69 Å away) move about 0.15 Å outwards. At a charge of 0, with one unpaired electron and 47% of the atoms' spin on one Ir, its nearest S (at first 2.64 Å away) moves about 0.2 Å inwards, and its 3 nearest Ir (at first 2.69 Å away) move about 0.1 Å outwards. At a charge of +2, with one unpaired electron and 78% of the atoms' spin on one S and three Ir, its nearest S (at first 2.64 Å away) moves about 0.05 Å outwards, and its 3 nearest Ir (at first 2.69 Å away) move about 0.15 Å outwards. At a charge of −1, with two unpaired electrons and 69% of the atoms' spin on two Ir, its nearest S (at first 2.64 Å away) moves about 0.15 Å inwards, and its 3 nearest Ir (at first 2.69 Å away) move about 0.1 Å outwards. At a charge of +3, its nearest S (at first 2.64 Å away) moves about 0.15 Å outwards, and its 3 nearest Ir (at first 2.69 Å away) move about 0.2 Å outwards.", "At a charge of +3 a carrier has a wide orbital, which in so small a cell gains up to 0.10 eV too much by exchange with itself, so it may be bound that much less.", "This method has missed carriers that trap themselves on low-spin Co in its oxides, so it may miss one on Ir here, and a level near a band edge may in truth be deeper. That near the valence-band top, and at so high a charge, (+3/+2) and (+2/+1) may not lie in the gap at all, given the error of the correction for the cell's size."]}, "run_times": {"this_property": ["Our DFT code, r²SCAN DFPT permittivity and Born charges with their ground state (12 atoms, 5×5×5 k-mesh, further k-points of its own for the field's response): 15 s on 16 vCPUs (AMD EPYC).", "Our DFT code, RPA@r²SCAN dielectric matrix at one q-point with its ground state (12 atoms, 4 k-points, 987 empty bands, 150 eV screening cutoff): 18 s on 16 vCPUs (AMD EPYC).", "Our DFT code, DD-RSH-CAM single point (12 atoms, 54 k-points): 34 s on 16 vCPUs (AMD EPYC).", "Our DFT code, DD-RSH-CAM's screened stand-in single point with band energies (12 atoms, 54 k-points, bands at 4 k-points): 88 s on 16 vCPUs (AMD EPYC).", "Our DFT code, r²SCAN single point (12 atoms, 54 k-points): 10 s on 4 vCPUs (AMD EPYC).", "Our DFT code, HSE06 single point with band energies (12 atoms, 54 k-points, bands at 4 k-points): 89 s on 16 vCPUs (AMD EPYC).", "Our DFT code, r²SCAN single point with band energies (12 atoms, 5×5×5 k-mesh, bands at 4 k-points): 10 s on 4 vCPUs (AMD EPYC).", "Our DFT code, r²SCAN DFPT Γ-point phonons, permittivity and Born charges with their ground state (12 atoms, 5×5×5 k-mesh, further k-points of its own for the field's response): 46 s on 16 vCPUs (AMD EPYC).", "pydefect, finite-size charge corrections, 33 runs: 2 to 3 s each on 4 vCPUs, summing to 74 s.", "Its runs, timed or not, include those on the perfect crystal, and the semilocal search for the defect's structures."]}}